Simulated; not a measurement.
{"formula": "C9H20N4", "space_group": "Cmc2_1", "property": "spin–orbit splittings at the band edges", "method": {"name": "r²SCAN with spin–orbit coupling", "program": "dft", "known_error": "In our tests on 11 semiconductors with no atom heavier than tellurium, r²SCAN's split-off energies were typically 5% under the measured ones (in Carrier and Wei, arXiv:cond-mat/0403409), while its gaps are usually too narrow, and its spin splittings have had only one test against measurement (Sakano et al., arXiv:1205.3005)."}, "notes": ["The bands, and so the gap, were made self-consistent with spin–orbit coupling, with no atom moved.", "Coordinates of k are in the reciprocal axes of the conventional cell.", "The remaining notes are on the crystal's structure and ground state.", "r²SCAN makes azides too stable beside N₂. So an azide can seem stable though the real one would release energy by giving off N₂.", "In a crystal of molecules, the gap in r²SCAN+rVV10 was typically 35 to 45% narrower than by G₀W₀ in our tests."], "values": {"r²SCAN_gap_without_the_coupling_eV": 5.23, "r²SCAN_gap_with_the_coupling_eV": 5.23, "valence_top_at": "near k = (0, 0.25, 0)", "conduction_bottom_at": "near k = (0, 0.25, 0)", "valence_spin_splitting_meV": 0, "valence_spin_splitting_coefficient_α_eV_Å": "under 0.05", "conduction_spin_splitting_meV": 0}, "structure": {"cell": {"a": 9.436, "b": 11.067, "c": 9.773}, "sites": [["C", "4a", 0, 0.153, 0], ["C", "8b", 0.1324, 0.198, 0.0737], ["C", "8b", 0.1397, 0.3357, 0.0834], ["C", "8b", 0.1689, 0.3954, 0.9457], ["C", "8b", 0.2528, 0.3752, 0.1856], ["H", "4a", 0, 0.0541, -0.002], ["H", "4a", 0, 0.1824, 0.893], ["H", "4a", 0, 0.3505, 0.2456], ["H", "4a", 0, 0.4738, 0.144], ["H", "8b", 0.1062, 0.3594, 0.8617], ["H", "8b", 0.1338, 0.1612, 0.1778], ["H", "8b", 0.1514, 0.4928, 0.9514], ["H", "8b", 0.1436, 0.1549, 0.6498], ["H", "8b", 0.2289, 0.1669, 0.0232], ["H", "8b", 0.2336, 0.3355, 0.2861], ["H", "8b", 0.2195, 0.1199, 0.4212], ["H", "8b", 0.2458, 0.0264, 0.6951], ["N", "4a", 0, 0.2726, 0.4161], ["N", "4a", 0, 0.3201, 0.5238], ["N", "4a", 0, 0.3655, 0.6326], ["N", "4a", 0, 0.379, 0.1439]], "relaxed_in": "r²SCAN+rVV10", "starting_structure": "a measured one from the Crystallography Open Database"}, "ground_state": {"method": "r²SCAN+rVV10", "program": "dft", "energy_above_hull_meV_per_atom": 129, "magnetic_order": "none"}, "notes_on_the_results": {"notes": ["Without the coupling, neither edge is a threefold level that lies clear of the other bands, so no split-off energy is given.", "Spins at the valence edge: the band's two branches lie within 1 meV of each other. Near Γ they have no splitting that is linear in k, or one with a coefficient under 0.05 eV Å.", "Spins at the conduction edge: the band's two branches lie within 1 meV of each other. The edge lies 0.142 Å⁻¹ from Γ, where time reversal makes them meet, and 11 meV lower than the band there. That is more than the splitting, so the edge has been moved by something else, and no linear coefficient describes it.", "The remaining notes are on the crystal's structure and ground state.", "Its volume ends 5% smaller than in the measured structure from which it began. The calculation leaves out thermal and zero-point expansion."]}, "run_times": {"this_property": ["r²SCAN single point, 2 runs (66 atoms): 8 s (24 k-points) and 18 s (96 k-points) on 16 vCPUs (AMD EPYC).", "r²SCAN single point with band energies, 2 runs (66 atoms, 24 k-points): 16 s (bands at 16 k-points) and 22 s (bands at 42 k-points) on 16 vCPUs (AMD EPYC).", "r²SCAN+SOC single point with band energies (66 atoms, 24 k-points, with a search for the band edges over many further k-points): 93 s on 16 vCPUs (AMD EPYC).", "Together these used 42 vCPU-minutes."]}}